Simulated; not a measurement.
{"formula": "NbWO5", "space_group": "C2/c", "property": "magnetic ground state among collinear orders", "method": {"name": "r²SCAN+U (U = 3 eV on W)", "program": "dft", "known_error": "On oxides and halides with a U in our tests, it told rightly whether a magnet has a net moment or is an antiferromagnet in 158 of 184, missed measured ordered moments by 0.3 μB on average, and gave an order to 10 of 11 that really have none. Its competing phases and elements may have used one too. Put on one zero, their energies agreed within 0.13 meV per atom in nine of ten, but about one magnetic run in fifty ended in another state."}, "notes": ["The moments are spins alone, and a site's is that within a sphere whose radius is about 0.4 of its atom's shortest bond. That holds only a third to three quarters of a 4d or 5d ion's spin.", "The values with spin–orbit coupling rest on a further run, with no atom moved and the spins started along c. All the others leave it out.", "The gap in r²SCAN+U may be too narrow, but a U on Mo or W can also open a gap in a crystal that is really a metal.", "The magnetic orders were compared without spin–orbit coupling, which is strong on W, and can change which is lowest.", "A U can give moments to a compound with one d electron that really has none, as it does the metal SrVO₃, and VO₂, whose ions really pair."], "caution": "Some of these results are doubtful; see the notes after them.", "structure": {"cell": {"a": 8.444, "b": 6.241, "c": 7.198, "beta": 115.28}, "sites": [["Nb", "4e", 0, 0.4767, 0.25], ["W", "4a", 0, 0, 0], ["O", "4e", 0, 0.142, 0.25], ["O", "8f", 0.0183, 0.3141, 0.9511], ["O", "8f", 0.2438, 0.032, 0.633]], "relaxed_in": "r²SCAN+U (U = 3 eV on W)", "starting_structure": "a calculated one from the Alexandria database"}, "values": {"magnetic_order": "antiferromagnetic", "kind_of_order_is_decided_in_this_method": true, "net_moment_μB_per_formula_unit": 0.0, "site_moments_μB": {"W": [0.42, -0.42]}, "with_spin_orbit": {"sizes_of_spin_moments_μB": {"W": 0.41}}, "without_it_on_the_same_k_points": {"sizes_of_spin_moments_μB": {"W": 0.42}}, "list_of_orders": [{"order": "spins opposed in none of the W–W pairs at 3.60 Å and half at 5.25 Å", "energy_meV_per_magnetic_atom": -0.5}, {"order": "the ground state's order (spins opposed in half of the W–W pairs at 3.60 Å and 3/4 at 5.25 Å)", "energy_meV_per_magnetic_atom": -0.1}, {"order": "spins opposed in half of the W–W pairs at 3.60 Å and 1/4 at 5.25 Å", "energy_meV_per_magnetic_atom": 0.0}, {"order": "parallel spins", "energy_meV_per_magnetic_atom": 0}, {"order": "spins opposed in all of the W–W pairs at 3.60 Å and half at 5.25 Å", "energy_meV_per_magnetic_atom": 0.4}]}, "ground_state": {"method": "r²SCAN+U", "program": "dft", "energy_above_hull_meV_per_atom": 32}, "notes_on_the_results": {"notes": ["By their coarse meshes of k-points, the list's energies can be several meV off.", "The lowest orders that were compared lie within 1 meV per magnetic atom of each other, so in this method the crystal would order only below about 10 K, if at all, unless other pairs of spins couple more strongly.", "One compound that might be among its lowest competing phases, W₈O₂₁ (from the Materials Project, space group Pbam, with 116 atoms in its primitive cell), went uncalculated, so the energy above the hull may be too low.", "Spins are opposed in half of the W–W pairs at 3.60 Å.", "This is the lowest state found from ten collinear starts. The list's distances and energies, per W, are from rougher runs with fewer k-points, on the structure relaxed from parallel spins. With the two compared states relaxed and with the full k-points, this state lies 0.8 meV per W below parallel spins. The order that is lowest in the list has no final run to set against this one, so the pattern of the opposed spins is in doubt. The list leaves out further states, from +0.2 up.", "The electrons with a U may settle in several states, and this is the lowest that a search found in this cell."]}}